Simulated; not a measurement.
{"formula": "Ni3Cu", "space_group": "P4/mmm", "property": "relaxed structure and formation energy", "method": {"name": "r²SCAN", "program": "dft", "known_error": "On magnetic metals in our tests, it missed measured formation enthalpies by 0.08 eV per atom and volumes by 2% on average. Its competing phases and elements may have used one too. Put on one zero, their energies agreed within 0.13 meV per atom in nine of ten, but about one magnetic run in fifty ended in another state."}, "notes": ["A learned potential took the relaxation's first steps, and DFT finished it. No distortion of lower symmetry was looked for, except any that an order of spins or orbitals brings, so the crystal may be unstable against one.", "The hull is built from a list of measured and predicted phases of these elements, in the same method. Most of those were relaxed by a learned potential and then loosely by DFT, which in a few left the potential's cell as it was.", "In our tests the cohesive energies of 22 transition metals missed by 0.4 eV per atom on average, and a compound carries its elements' errors in proportion.", "The states at the Fermi level are averaged over about 0.1 eV.", "A label such as Ni1 counts that element's sites, in the structure's order.", "The formation energy is relative to ferromagnetic fcc Ni and fcc Cu.", "r²SCAN can give a metal moments that are too large, or that the real one lacks, and can choose the wrong order."], "caution": "Some of these results are doubtful; see the notes after them.", "values": {"formation_energy_eV_per_atom": 0.032, "energy_above_hull_meV_per_atom": 32, "cohesive_energy_eV_per_atom": 4.43, "band_gap_eV": 0.0, "states_at_fermi_level_per_eV_per_atom": 0.78, "unenhanced_sommerfeld_coefficient_mJ_per_K2_per_mol_of_atoms": 1.84, "density_g_per_cm3": 9.28, "volume_Å3_per_atom": 10.73, "magnetic_order": "antiferromagnetic", "kind_of_order_is_decided_in_this_method": false, "net_moment_μB_per_formula_unit": 0.0, "dimensions_of_bonding": 3, "is_polar": false, "nearest_neighbours_Å": {"Ni–Ni": 2.44, "Cu–Cu": 2.47}, "neighbours": {"Ni1": "12 Ni (8 at 2.44 and 4 at 2.47 Å) [cuboctahedron]", "Ni2": "8 Ni (4 at 2.44 and 4 at 2.47 Å) and 4 Cu at 2.51 Å [cuboctahedron]", "Cu": "4 Cu at 2.47 Å and 8 Ni at 2.51 Å [cuboctahedron]"}, "lowest_mixture_of_other_formulas": [{"formula": "Ni", "share_of_atoms": 0.75}, {"formula": "Cu", "share_of_atoms": 0.25}], "energy_above_that_mixture_meV_per_atom": 32}, "structure": {"cell": {"a": 2.475, "c": 7.004}, "sites": [["Ni", "1a", 0, 0, 0], ["Ni", "2h", 0.5, 0.5, 0.2427], ["Cu", "1b", 0, 0, 0.5]], "relaxed_in": "r²SCAN", "before_relaxation": {"source": "a calculated one from the Alexandria database", "space_group": "P4/mmm", "cell": {"a": 2.498, "c": 7.108}, "sites": [["Ni", "1a", 0, 0, 0], ["Ni", "2h", 0.5, 0.5, 0.243], ["Cu", "1b", 0, 0, 0.5]]}}, "notes_on_the_results": {"notes": ["Another structure of this formula, one from Alexandria in space group R-3m, lies 6 meV per atom below the crystal. That structure has a formation energy of 0.026 eV per atom and 10.7 Å³ per atom, and is listed with 4 atoms in its primitive cell. On its own mesh of k-points, that structure's gap is zero in r²SCAN.", "The magnetic order is undecided, since the lowest states are too close to rank with confidence."]}, "run_times": {"relaxation_and_ground_state": ["The learned potential PET-OMat, first guess at the structure, which DFT may not use (4 atoms): 7 s on 4 vCPUs (AMD EPYC).", "r²SCAN single point, 9 runs: from 4 s (4 atoms, 196 k-points, spin-polarised) to 21 s (8 atoms, 512 k-points, spin-polarised, light settings) on 4 vCPUs (AMD EPYC), summing to 1.8 min.", "r²SCAN single point, 3 runs (8 atoms, spin-polarised): from 11 s (512 k-points, light settings) to 18 s (2,400 k-points) on 16 vCPUs (AMD EPYC), summing to 44 s.", "r²SCAN relaxation (4 atoms, 864 k-points, spin-polarised, 6 steps): 16 s on 4 vCPUs (AMD EPYC).", "r²SCAN relaxation, 4 runs (spin-polarised): from 15 s (8 atoms, 440 k-points, 5 steps) to 23 s (8 atoms, 980 k-points, 4 steps) on 16 vCPUs (AMD EPYC), summing to 79 s.", "r²SCAN single point, 5 runs (spin-polarised, light settings): from 14 s (8 atoms, 484 k-points) to 67 s (4 atoms, 968 k-points) on 4 vCPUs (AMD EPYC), summing to 3.3 min.", "r²SCAN single point, 2 runs (spin-polarised, light settings): 18 s (8 atoms, 512 k-points) and 24 s (16 atoms, 256 k-points) on 16 vCPUs (AMD EPYC).", "r²SCAN single point with band energies (8 atoms, 2,400 k-points, bands at 253 k-points, spin-polarised): 21 s on 16 vCPUs (AMD EPYC).", "Together these used 71 vCPU-minutes."]}}